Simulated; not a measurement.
{"material": "amorphous SiO₂/largely crystalline HfO₂ with an oxide layer of 50% Tm and 50% Zr", "family": "dipole layers between amorphous silica and largely crystalline hafnia", "design": {"dopant": "Tm", "codopant": "Zr", "share": 50}, "added_cations_1e14_per_cm2": {"Tm": 3.63, "Zr": 3.63}, "method": "Learned potentials made this structure. NEP89 quenched the two films, and PET-MAD relaxed them, and then, with every mass set to 25 u, melted the middle of the stack at 5000 K, held it at 3200 K for 4.5 ps, cooled it to 1400 K in 9 ps and then to 100 K, and relaxed it. r²SCAN in our DFT code at 500 eV (PAW, Γ point, dipole correction) then relaxed it for up to 12 steps, towards 0.12 eV/Å. Atoms tagged 0 stayed where the potentials put them, and those tagged 2 moved as one body. The undoped stacks' and crystalline oxides' values were calculated beforehand in our DFT code, with the same PAW files. A threshold shift is the vacuum step of a blank, which is the same stack with a layer of HfO₂, less this stack's. The learned potential is poor for open 4f shells, so it melted Lu in place of Tm, and only the DFT relaxation tells the two apart. There Tm is trivalent, with its 4f electrons held in the core, so their levels are left out of the gap.", "check_against_measurements": "This method missed its check: for six elements, differences between mean shifts were 0.32 V off, where 0.25 was allowed and predicting no change gives 0.44. That supports a large change's direction, and not its size. The other quantities are unchecked. No measured shift was compared for Tm. No measured shift was compared for Zr.", "limits": "There is no silicon channel, gate metal or fixed charge, and the layer was put at the interface by hand. The potentials have no explicit long-range electrostatics. PET-MAD's energies favour large dipoles more than r²SCAN's do, so it probably exaggerates differences between layers. The slab's free faces can set its gap. The melt's height is fixed by an assumed volume for each oxide, which the added thickness mostly repeats.", "note": "This is one small glass. Its step scatters from glass to glass by 0.6 to 1.2 V, depending on the layer, so only the mean of many is a prediction. A state's shares are as our DFT code divides it among the atoms, and another division would give other shares.", "caution": "Some of these results are doubtful; see the notes after them.", "zero_of_the_shifts": "The blank only adds HfO₂ to HfO₂, which should shift nothing, yet its vacuum step lies 0.26 ± 0.05 V from that of the stack with no layer, for an unknown cause. So the zero of these shifts is unsure by about that much, and those from the blank were mostly more negative than the measured ones. This layer's mean shift is negative from the blank and positive from the stack with no layer, so the calculation doesn't show which way it moves a threshold.", "threshold_shift_of_all_cells_V": {"mean": -0.135, "standard_error": 0.071, "cells": 128, "mean_from_the_stack_with_no_layer": 0.13}, "r2SCAN": {"vacuum_step_hafnia_less_silica_eV": -1.467, "slab_gap_eV": 4.584, "highest_filled_state_shares": {"O": 0.95, "Si": 0.0, "Hf": 0.05, "Tm": 0.0, "Zr": 0.0}, "lowest_empty_state_shares": {"O": 0.42, "Si": 0.0, "Hf": 0.48, "Tm": 0.0, "Zr": 0.1}, "threshold_shift_V": -0.374, "largest_force_left_eV_per_angstrom": 0.083, "dopants": {"Tm": {"effective_coordination_number": 4.99, "oxygen_bond_angstrom": 2.211, "share_of_its_oxygens_on_Si": 0.56, "share_of_its_oxygens_on_Hf": 0.5}, "Zr": {"effective_coordination_number": 4.95, "oxygen_bond_angstrom": 2.074, "share_of_its_oxygens_on_Si": 0.48, "share_of_its_oxygens_on_Hf": 0.57}}, "Si_O_Si_bridges": 39, "oxygens_on_one_Si": 18, "O_O_bonds": 0}, "structure_from_the_learned_potentials": {"cell_angstrom": [10.5, 10.5, 29.0], "elements": "O Si O Si O O Si Si O Si O Si O O O O Si O O O O Si Si O O O Si O O O O O Si O O O O Si O O O O Si O O Si Si Si O O O Si O O Si O O O O O O Si Si O O O O O Si Si Si Si O Hf O O Hf O O O Hf Hf O O O Hf O Hf O Hf O O Hf O O O O Hf O O O O O Hf Hf O O Hf Hf O O Hf Hf O Hf O O Hf O O O O O O O O Hf O Hf O Hf O O O O O O Hf O O O Hf Hf Hf Tm Tm O O O Tm O O O O O O O O O Zr Zr O Zr Tm O Zr", "tags": "0011100001111100010101111001100101010111011010111111001101100000000000111122222221121211112122221211111121212222222221211112222111221212111121111111111111111111111111", "positions_angstrom": [[10.264, 2.8, 5.32], [2.263, 7.018, 6.864], [9.745, 3.64, 14.619], [2.884, 1.773, 14.243], [3.922, 5.126, 12.477], [3.798, 2.827, 8.109], [10.419, 5.594, 7.36], [8.931, 3.667, 5.828], [3.517, 6.931, 5.861], [5.364, 5.963, 12.928], [5.039, 1.555, 9.984], [3.596, 2.2, 9.6], [7.443, 3.529, 10.79], [5.65, 9.593, 10.856], [2.628, 7.058, 8.444], [5.298, 7.05, 7.685], [6.586, 6.3, 8.277], [5.539, 10.231, 15.227], [7.691, 7.498, 8.342], [8.667, 5.952, 10.285], [1.378, 5.684, 6.681], [7.117, 10.149, 15.119], [4.652, 8.578, 11.666], [9.417, 2.289, 9.763], [0.592, 0.096, 11.205], [4.754, 1.205, 6.168], [3.985, 2.627, 6.505], [7.434, 0.782, 10.334], [1.358, 4.096, 12.283], [5.816, 10.239, 8.138], [1.142, 0.468, 5.95], [5.33, 7.575, 12.751], [9.658, 3.0, 8.39], [3.448, 9.336, 12.422], [2.437, 2.69, 5.956], [9.307, 6.321, 15.106], [10.167, 6.987, 8.136], [7.326, 5.152, 10.758], [3.228, 3.475, 10.523], [2.674, 0.297, 14.855], [7.506, 3.908, 5.042], [1.913, 8.695, 10.353], [5.955, 0.248, 9.745], [3.308, 9.922, 7.26], [0.002, 1.048, 14.454], [5.055, 7.336, 6.098], [1.493, 10.214, 9.892], [9.011, 7.297, 9.32], [6.21, 5.61, 9.686], [9.034, 1.79, 12.205], [9.213, 8.526, 10.304], [9.453, 4.856, 15.702], [1.452, 8.335, 6.356], [1.031, 9.946, 8.356], [2.68, 7.322, 9.998], [2.58, 0.938, 9.756], [5.306, 8.948, 5.874], [2.127, 5.986, 10.716], [4.185, 7.556, 10.499], [5.923, 6.235, 5.232], [10.247, 4.506, 8.542], [1.723, 9.815, 6.935], [6.281, 4.722, 5.803], [6.855, 5.044, 7.293], [4.933, 3.802, 5.875], [8.547, 2.899, 7.211], [9.44, 5.187, 6.138], [0.447, 2.175, 7.805], [0.943, 2.064, 6.235], [4.836, 10.209, 6.832], [2.63, 4.648, 11.479], [8.243, 2.14, 10.838], [2.685, 6.169, 15.162], [0.655, 9.298, 18.411], [0.655, 6.372, 23.894], [0.65, 8.814, 23.956], [9.404, 2.426, 23.533], [2.4, 6.422, 21.936], [4.15, 6.371, 23.893], [2.402, 1.174, 21.952], [2.4, 7.668, 23.525], [4.213, 3.99, 18.558], [7.959, 9.643, 13.808], [9.401, 9.146, 22.143], [4.227, 2.522, 19.989], [5.903, 2.426, 23.534], [4.391, 2.359, 14.342], [5.967, 1.433, 19.774], [0.772, 5.293, 20.304], [2.442, 6.695, 19.865], [5.898, 6.426, 21.935], [2.152, 1.544, 12.764], [0.654, 5.009, 22.418], [2.401, 3.892, 22.136], [7.652, 8.814, 23.958], [0.652, 3.571, 23.952], [7.66, 0.031, 20.08], [9.401, 7.67, 23.526], [9.623, 0.231, 18.001], [4.124, 7.852, 20.122], [5.828, 8.138, 18.273], [5.926, 5.284, 18.368], [7.733, 2.57, 19.93], [9.359, 6.785, 19.884], [4.152, 10.261, 22.434], [9.382, 5.326, 18.582], [9.404, 6.422, 21.939], [0.665, 4.06, 18.67], [7.653, 10.262, 22.436], [5.903, 3.897, 22.139], [7.653, 1.129, 23.911], [2.402, 2.424, 23.534], [0.652, 10.261, 22.434], [9.405, 3.892, 22.134], [7.655, 5.008, 22.415], [0.655, 1.127, 23.91], [4.15, 8.812, 23.954], [9.471, 1.398, 19.742], [4.153, 1.126, 23.909], [5.405, 5.461, 14.443], [4.1, 5.291, 20.238], [2.002, 3.072, 14.718], [0.603, 0.007, 20.215], [5.903, 9.15, 22.146], [7.655, 3.571, 23.948], [5.902, 1.178, 21.952], [5.901, 7.668, 23.525], [0.719, 7.825, 19.88], [0.304, 2.623, 13.242], [0.624, 8.414, 16.418], [4.151, 5.008, 22.417], [2.401, 9.147, 22.143], [7.585, 5.31, 20.309], [9.403, 1.173, 21.953], [0.63, 2.555, 20.128], [7.65, 6.374, 23.889], [2.552, 7.976, 18.073], [2.389, 1.447, 19.817], [7.588, 7.824, 20.04], [4.186, 0.019, 20.289], [4.151, 3.569, 23.95], [7.669, 4.12, 18.539], [4.139, 9.292, 18.672], [5.891, 6.679, 19.827], [9.171, 9.844, 11.932], [5.425, 1.64, 16.204], [4.255, 3.736, 16.553], [0.102, 8.896, 13.304], [7.833, 9.215, 16.292], [9.398, 1.9, 16.103], [7.485, 1.238, 15.61], [6.73, 5.495, 12.206], [2.424, 0.031, 18.33], [8.217, 4.145, 16.498], [9.333, 8.177, 18.339], [5.663, 0.206, 18.122], [5.993, 2.758, 18.134], [2.366, 2.912, 18.363], [9.598, 2.779, 18.138], [7.591, 9.204, 18.426], [1.605, 6.638, 16.627], [0.381, 4.902, 16.608], [3.72, 4.451, 14.841], [9.454, 8.365, 15.051], [2.372, 5.443, 18.218], [1.754, 10.034, 13.172]]}, "structure_after_r2SCAN": {"cell_angstrom": [10.5, 10.5, 29.0], "elements": "O Si O Si O O Si Si O Si O Si O O O O Si O O O O Si Si O O O Si O O O O O Si O O O O Si O O O O Si O O Si Si Si O O O Si O O Si O O O O O O Si Si O O O O O Si Si Si Si O Hf O O Hf O O O Hf Hf O O O Hf O Hf O Hf O O Hf O O O O Hf O O O O O Hf Hf O O Hf Hf O O Hf Hf O Hf O O Hf O O O O O O O O Hf O Hf O Hf O O O O O O Hf O O O Hf Hf Hf Tm Tm O O O Tm O O O O O O O O O Zr Zr O Zr Tm O Zr", "tags": "0011100001111100010101111001100101010111011010111111001101100000000000111122222221121211112122221211111121212222222221211112222111221212111121111111111111111111111111", "positions_angstrom": [[10.264, 2.8, 5.32], [2.263, 7.018, 6.864], [9.898, 3.438, 14.416], [3.067, 1.701, 14.063], [3.98, 5.111, 12.431], [3.798, 2.827, 8.109], [10.419, 5.594, 7.36], [8.931, 3.667, 5.828], [3.517, 6.931, 5.861], [5.42, 5.939, 12.889], [5.061, 1.545, 9.991], [3.632, 2.201, 9.592], [7.456, 3.51, 10.742], [5.692, 9.589, 10.847], [2.628, 7.058, 8.444], [5.298, 7.05, 7.685], [6.586, 6.3, 8.277], [5.665, 10.151, 15.065], [7.691, 7.498, 8.342], [8.683, 5.945, 10.266], [1.378, 5.684, 6.681], [7.236, 10.01, 14.992], [4.706, 8.556, 11.642], [9.447, 2.29, 9.767], [0.628, 0.144, 11.181], [4.754, 1.205, 6.168], [3.985, 2.627, 6.505], [7.457, 0.771, 10.267], [1.399, 4.041, 12.172], [5.816, 10.239, 8.138], [1.142, 0.468, 5.95], [5.422, 7.545, 12.694], [9.658, 3.0, 8.39], [3.505, 9.266, 12.427], [2.437, 2.69, 5.956], [9.903, 6.142, 15.165], [10.167, 6.987, 8.136], [7.351, 5.132, 10.732], [3.3, 3.495, 10.491], [2.836, 0.277, 14.775], [7.506, 3.908, 5.042], [1.958, 8.728, 10.348], [5.97, 0.24, 9.731], [3.308, 9.922, 7.26], [0.189, 0.835, 14.207], [5.055, 7.336, 6.098], [1.526, 10.236, 9.875], [9.018, 7.289, 9.301], [6.218, 5.61, 9.689], [9.034, 1.734, 12.158], [9.252, 8.523, 10.259], [9.718, 4.588, 15.572], [1.452, 8.335, 6.356], [1.031, 9.946, 8.356], [2.709, 7.345, 9.992], [2.605, 0.953, 9.719], [5.306, 8.948, 5.874], [2.158, 6.019, 10.733], [4.226, 7.56, 10.459], [5.923, 6.235, 5.232], [10.247, 4.506, 8.542], [1.723, 9.815, 6.935], [6.281, 4.722, 5.803], [6.855, 5.044, 7.293], [4.933, 3.802, 5.875], [8.547, 2.899, 7.211], [9.44, 5.187, 6.138], [0.447, 2.175, 7.805], [0.943, 2.064, 6.235], [4.836, 10.209, 6.832], [2.682, 4.658, 11.431], [8.244, 2.116, 10.806], [2.694, 6.029, 15.044], [0.835, 9.155, 18.2], [0.822, 6.223, 23.68], [0.817, 8.664, 23.741], [9.572, 2.276, 23.318], [2.568, 6.272, 21.721], [4.317, 6.222, 23.678], [2.569, 1.024, 21.737], [2.568, 7.518, 23.31], [4.384, 3.831, 18.389], [8.046, 9.494, 13.684], [9.568, 8.997, 21.928], [4.41, 2.366, 19.806], [6.071, 2.276, 23.319], [4.564, 2.311, 14.138], [6.142, 1.281, 19.576], [0.921, 5.152, 20.112], [2.572, 6.554, 19.639], [6.065, 6.276, 21.72], [2.323, 1.429, 12.611], [0.821, 4.859, 22.203], [2.569, 3.742, 21.922], [7.82, 8.665, 23.743], [0.819, 3.421, 23.737], [7.846, -0.118, 19.869], [9.569, 7.52, 23.311], [9.881, 0.157, 17.735], [4.262, 7.703, 19.894], [5.954, 7.958, 18.051], [6.089, 5.128, 18.165], [7.889, 2.427, 19.759], [9.514, 6.664, 19.673], [4.319, 10.111, 22.219], [9.583, 5.255, 18.319], [9.572, 6.272, 21.724], [0.831, 3.89, 18.513], [7.82, 10.112, 22.221], [6.07, 3.747, 21.924], [7.82, 0.979, 23.696], [2.57, 2.274, 23.319], [0.819, 10.111, 22.22], [9.573, 3.742, 21.92], [7.822, 4.859, 22.2], [0.822, 0.977, 23.696], [4.317, 8.663, 23.739], [9.631, 1.247, 19.545], [4.32, 0.977, 23.694], [5.454, 5.449, 14.407], [4.249, 5.146, 20.02], [2.145, 2.974, 14.525], [0.764, -0.146, 20.007], [6.07, 9.001, 21.932], [7.823, 3.421, 23.734], [6.07, 1.028, 21.737], [6.068, 7.519, 23.31], [0.867, 7.686, 19.688], [0.446, 2.473, 13.006], [0.753, 8.366, 16.192], [4.319, 4.858, 22.202], [2.568, 8.997, 21.928], [7.78, 5.167, 20.081], [9.57, 1.023, 21.738], [0.785, 2.387, 19.944], [7.817, 6.224, 23.674], [2.637, 7.838, 17.858], [2.561, 1.284, 19.624], [7.713, 7.677, 19.832], [4.349, -0.143, 20.071], [4.318, 3.42, 23.735], [7.86, 3.974, 18.344], [4.273, 9.127, 18.446], [6.028, 6.523, 19.608], [9.228, 9.842, 11.869], [5.598, 1.566, 16.013], [4.383, 3.563, 16.394], [0.17, 8.772, 13.167], [7.937, 9.036, 16.135], [9.642, 1.643, 15.97], [7.69, 1.064, 15.488], [6.8, 5.454, 12.203], [2.595, -0.1, 18.126], [8.376, 4.044, 16.29], [9.482, 8.089, 18.16], [5.854, 0.037, 17.936], [6.171, 2.614, 17.947], [2.54, 2.766, 18.216], [9.689, 2.664, 17.99], [7.682, 9.04, 18.244], [1.511, 6.44, 16.425], [0.618, 4.439, 16.455], [3.803, 4.364, 14.735], [9.571, 8.198, 14.893], [2.457, 5.312, 18.003], [1.799, 9.961, 13.18]]}, "notes_on_the_results": {"known_limit": "Where our DFT code holds a lanthanide's 4f shell in the core, it uses pslibrary's PAW files with an added f projector. That projector was set by agreement with VASP, so a repeat in VASP isn't wholly independent. "}, "run_times": ["melt and quench of 2 cells with the learned potential PET-MAD, 64 runs (166 atoms): 2,627 to 6,850 s each on 4 vCPUs (AMD EPYC, Intel Xeon).", "r²SCAN relaxation in our DFT code, 128 runs (166 atoms): 137 to 1,995 s each on 16 vCPUs (AMD EPYC, Intel Xeon).", "HSE06 single point in our DFT code, 4 runs (166 atoms): 693 to 1,357 s each on 16 vCPUs (AMD EPYC, Intel Xeon)."]}